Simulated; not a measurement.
{"step": "CH3OH* → CH3O* + H*", "covered_by": "F*, 12 in the cell, or 10.7 a nm²", "face": "Mo(110)", "about": "Part of a network of reactions for the thermal atomic layer deposition of Mo on itself. The slab was cut from the crystal at rev-vdW-DF2's lattice (a = 3.149 Å), and is 6.7 Å thick, with its lowest 50% of atoms held. In rev-vdW-DF2's tests of this slab with Cl, CO and an adatom, a finer k-mesh than the energies' moved an energy of adsorption by up to 0.03 eV (1.5%), a wider cell (where the site was the same) by 0.02 eV (0.8%), and more held layers by 0.02 eV (0.9%), where the percentages are of those energies' mean size. ", "method": "Plane-wave PAW DFT in our DFT code. rev-vdW-DF2 made the structures and vibrations, from starts that learned potentials proposed, and r²SCAN+rVV10, optB88-vdW and RPBE are single points on those structures. optB88-vdW is close kin to rev-vdW-DF2, so their agreement shows little. RPBE has no dispersion, so it binds large fragments too weakly, to the slab and to each other. A star marks what is adsorbed. Energies are electronic, with no zero-point energy unless they say so. PET-MAD ran with D3 dispersion. The slab is Mo64, with its lowest 32 atoms held, in a cell of 1.12 nm² by 25 Å, with a dipole correction. Its k-mesh is 2×2 shifted for structures and 3×3 for energies, which are extrapolated from a Gaussian smearing of 0.2 eV. Each energy had a search for lower electronic states. rev-vdW-DF2's also tested for a magnet, and the other methods have spin only where it found one. In a bond or a structure the slab's atoms are marked (s) and the layer's (l), and z is from the slab's highest atom under the layer alone. Atoms count as bonded within 1.22 times the sum of their covalent radii plus 0.1 Å, and hollows of different stacking aren't told apart. Wavenumbers are with the slab held still, so by the reduced mass the stretch of a bond to one of its atoms is too low, by up to about half where that atom is much the lighter. The layer is held still too, so the stretch of a heavy atom's bond to one of its light atoms can be several times too low. The layer's copies are spectators, and whatever the equation names is added to them. Every structure has that same count, which stay whole on the slab but are arranged anew, and its energy is taken against the layer alone, as its own search arranged it, which needn't be the lowest way. What is added can squeeze the spectators into the rest of a small cell, which can cost more than on a wide face at this coverage. Only a metal atom that is added, bare or in a complex, may bond to spectators, and not if one of its ligands is their like. Any other bond to one counts as another species, and so as another step. Whether such a layer would form, or last at a process's temperature, isn't tested here. Each reactant and product is at its lowest found, in a cell of its own with the whole layer.", "the_layer_alone_in_rev-vdW-DF2": {"copies_by_their_bonds": {"F to 3 Mo": 8, "F to 2 Mo": 4}}, "search": "The learned potential PET-MAD began 18 scans and 40 guesses with the bonds half made, tried tops in 112 further arrangements of the spectators, and refined the lowest. DFT tried 3 of its lowest paths, and a lower one may exist. Moves between sites, of the spectators too, are taken to be faster than the step.", "known_errors": ["Against 15 barriers of small molecules on Ru, Rh, Ir and NiAl, derived from measurements (three are those of functionals that match molecular beams, one of them RPBE), the mean absolute error was 0.41 eV (46% of the mean size) in rev-vdW-DF2, 0.50 (55%) in r²SCAN+rVV10, 0.35 (39%) in optB88-vdW and 0.16 (18%) in RPBE. On average rev-vdW-DF2 put the 7 from the gas 0.56 eV (77%) too low, the 5 splittings on the surface 0.29 eV (31%) too low and the 3 recombinations 0.28 eV (22%) too high. In rev-vdW-DF2, 29 differences between them of over 0.2 eV (0.87 on average) were 58% off, and 86% had the right sign. So rev-vdW-DF2 missed our pass mark (0.2 eV and 25%, with differences under 50% off and 85% right in sign). RPBE met it. Trends between faces are barely tested. No measured case had a halogen, a precursor or a large ligand, or was on Mo or a silicide.", "That check is of clean faces. Among spectators only two values were checked, water's binding among O on Ru and CO's barrier to burning among O on Rh (with 0.44 of a layer, against the measured 0.5), and the mean absolute error was 0.18 eV (20% of the mean size) in rev-vdW-DF2, 0.33 (37%) in r²SCAN+rVV10, 0.18 (21%) in optB88-vdW and 0.27 (30%) in RPBE. These are too few for a pass.", "A lower arrangement may exist. A fragment that is no step's reactant has seldom had such a start.", "Of 161 random states and tops on covered faces, a search twice as long from another seed found one lower by over 0.1 eV for 29 (18%), by 1.12 eV at most, and only a higher one for 25. It found one for 1 of the 2 that had none.", "In 14 random cases with no spin in the narrower cells, VASP's r²SCAN+rVV10 gave the saddles' heights over their two ends within 0.008 eV of this program's on average (1.0% of their mean size), and 0.04 eV at worst."], "outcome": "The top is a saddle that was converged on DFT's forces, with a negative curvature along its mode. DFT relaxations from its two sides gave the structures before and after it. Those could stop at 0.05 eV/Å, so either may be a shelf and no true minimum.", "top_above_the_reactants_eV": {"covered": {"r²SCAN+rVV10": 0.68, "optB88-vdW": 0.81, "RPBE": 0.9}, "clean": {"rev-vdW-DF2": 0.25, "r²SCAN+rVV10": 0.25, "RPBE": 0.41}}, "top_above_the_free_molecule_eV": {"covered": {"r²SCAN+rVV10": -0.63, "RPBE": 0.91, "signs": "differ, but only by RPBE's"}, "clean": {"rev-vdW-DF2": -0.6, "r²SCAN+rVV10": -0.72, "optB88-vdW": -0.59, "RPBE": 0.13}}, "top_above_the_products_eV": {"covered": {"r²SCAN+rVV10": 1.81, "optB88-vdW": 2.04, "RPBE": 2.27}, "clean": {"rev-vdW-DF2": 1.82, "r²SCAN+rVV10": 1.94, "optB88-vdW": 1.86, "RPBE": 1.7}}, "reaction_energy_eV": {"covered": {"rev-vdW-DF2": -1.25, "r²SCAN+rVV10": -1.13, "optB88-vdW": -1.23, "RPBE": -1.37, "range": "0.24 eV, 19% of their mean size (0.12 eV without RPBE)", "signs": "agree"}, "clean": {"rev-vdW-DF2": -1.57, "r²SCAN+rVV10": -1.69, "optB88-vdW": -1.58, "RPBE": -1.29}}, "rise_of_the_top_from_the_clean_face_eV": {"r²SCAN+rVV10": 0.09, "RPBE": 0.78, "signs": "agree"}, "rates": {"about": "By transition-state theory, at kT/h over the highest in free energy of the top and the two sides, with no tunnelling, diffusion or count of equivalent paths. Where two fragments meet, a constant is per site, and is to be multiplied by both coverages. The adsorbate's atoms vibrate harmonically on a rigid slab, with imaginary modes and those under 50 cm⁻¹ raised to that, which understates the entropy of what is loosely bound. They leave out the layer's own vibrations and the entropy of its arrangements.", "°C": [200, 300, 400], "forward": {"rev-vdW-DF2_zero_point_change_to_the_top_eV": -0.2, "rev-vdW-DF2_prefactor_over_the_top_at_300_°C_per_s": "1.2e+13", "log10_rate_constant_per_s": {"rev-vdW-DF2": [7.2, 8.3, 9.1], "r²SCAN+rVV10": [7.9, 8.8, 9.5], "optB88-vdW": [6.5, 7.7, 8.5], "RPBE": [5.5, 6.8, 7.8], "range": [2.4, 2.0, 1.7], "range_without_RPBE": [1.4, 1.1, 1.0]}}, "backward": {"rev-vdW-DF2_zero_point_change_to_the_top_eV": -0.09, "rev-vdW-DF2_prefactor_over_the_top_at_300_°C_per_s": "5.7e+13", "log10_rate_constant_per_s": {"rev-vdW-DF2": [-6.5, -2.9, -0.4], "r²SCAN+rVV10": [-4.7, -1.4, 0.9], "optB88-vdW": [-7.1, -3.4, -0.8], "RPBE": [-9.6, -5.5, -2.5], "range": [4.9, 4.1, 3.4], "range_without_RPBE": [2.4, 2.0, 1.7]}}, "from_the_gas": {"about": "Of an ideal gas that is trapped at every collision, and then either leaves or takes this step, on 15 sites a nm². It assumes a free way to where the path begins, which may be a ready hole in the layer, so the real chance may be orders of magnitude lower.", "collisions_per_site_and_s_at_10_Pa": [14000.0, 13000.0, 12000.0], "log10_chance_per_collision_if_the_way_in_is_free": {"rev-vdW-DF2": [-0.2, -0.6, -0.9], "r²SCAN+rVV10": [0.0, 0.0, 0.0], "optB88-vdW": [-0.3, -0.6, -0.9], "RPBE": [-12.6, -11.0, -9.8], "range": [12.6, 11.0, 9.8], "range_without_RPBE": [0.3, 0.6, 0.9]}}}, "in_rev-vdW-DF2": {"apart": {"CH3OH*": "O to 2 Mo", "CH3O*": "O to 3 Mo", "H*": "H to 3 Mo"}, "along_the_path": {"before": {"eV_against_the_top_on_the_structures_mesh": -0.36, "parting_O5–H6_Å": 0.98, "bonded": "O to 1 Mo"}, "top": {"eV_against_the_top_on_the_structures_mesh": 0.0, "parting_O5–H6_Å": 1.22, "bonded": "O to 2 Mo; H to 1 Mo"}, "after": {"eV_against_the_top_on_the_structures_mesh": -1.62, "parting_O5–H6_Å": 2.63, "bonded": "O to 3 Mo; H to 3 Mo"}}, "at_the_top": {"bonds_to_the_slab_Å": {"O5–Mo(s)": [2.21, 2.24], "H6–Mo(s)": [2.15]}, "own_bonds_Å": {"C1–H2": 1.1, "C1–H3": 1.1, "C1–H4": 1.09, "C1–O5": 1.46, "O5–H6": 1.22}, "bader_charge_e": -0.26, "bader_charges_e": {"C1": 0.41, "H2": 0.05, "H3": 0.06, "H4": 0.09, "O5": -1.06, "H6": 0.2}, "work_function_eV": {"the_layer_alone": 5.59, "with_it": 5.05}, "wavenumbers_cm-1": "1241i 82 92 151 234 320 341 796 926 1107 1130 1302 1405 1428 1442 2965 3050 3078", "to_the_nearest_spectators_Å": ["H4–F(l) 2.21", "O5–F(l) 2.80", "O5–F(l) 2.84"], "structure_Å": "C1 0.00 0.00 3.10; H2 -0.44 0.91 3.52; H3 -0.38 -0.89 3.61; H4 1.09 0.04 3.14; O5 -0.39 -0.09 1.70; H6 -1.57 0.06 1.43; Mo(s) 0.29 -1.24 -0.10; Mo(s) -0.56 1.28 -0.03; F(l) 2.74 0.07 1.67; F(l) -1.57 -2.63 1.55; F(l) 1.38 -2.29 1.36"}}, "doubts": ["The barrier to getting through the layer from the gas has no estimate here, and may be what limits this step."], "run_times": ["a search for a fragment's layers with the learned potential PET-MAD (90 atoms): 5,253 s on 16 vCPUs (AMD EPYC).", "anneals by molecular dynamics, and relaxations with a learned potential, and not DFT (76 atoms): 202 s on one shared H100.", "relaxations with a learned potential, and not DFT (76 atoms): 2 s on one shared H100.", "rev-vdW-DF2 relaxation of a slab in our DFT code, 5 runs (76 atoms): 44 to 99 s each on 16 vCPUs (AMD EPYC, Intel Xeon).", "rev-vdW-DF2 single point on a slab in our DFT code, with a search for lower electronic states, 4 runs (76 to 82 atoms): 30 to 1,007 s each on 16 vCPUs (AMD EPYC, Intel Xeon).", "a search for a fragment's poses with the learned potential PET-MAD (70 atoms): 112 s on 16 vCPUs (AMD EPYC).", "a search for a step's saddles with the learned potential PET-MAD, 2 runs (70 to 82 atoms): 804 to 1,555 s each on 16 vCPUs (AMD EPYC).", "a search for a fragment's poses among spectators with the learned potential PET-MAD (82 atoms): 418 s on 16 vCPUs (Intel Xeon).", "rev-vdW-DF2 search for a saddle and its ends in our DFT code, with the learned potential PET-MAD choosing the steps (82 atoms): 2,449 s on 16 vCPUs (Intel Xeon).", "r²SCAN+rVV10 single point on a slab in our DFT code, with a search for lower electronic states, 2 runs (76 to 82 atoms): 131 to 178 s each on 16 vCPUs (AMD EPYC).", "optB88-vdW single point on a slab in our DFT code, with a search for lower electronic states, 2 runs (76 to 82 atoms): 52 to 104 s each on 16 vCPUs (AMD EPYC, Intel Xeon).", "RPBE single point on a slab in our DFT code, with a search for lower electronic states, 2 runs (76 to 82 atoms): 64 to 99 s each on 16 vCPUs (AMD EPYC, Intel Xeon).", "rev-vdW-DF2 force constants of an adsorbate by finite differences in our DFT code (82 atoms): 1,136 s on 16 vCPUs (Intel Xeon)."]}